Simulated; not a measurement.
{"material": "amorphous Si₀.₆Ga₀.₄O₁.₈ on monolayer MoS₂", "family": "amorphous insulators on monolayer channels", "design": {"channel": "MoS2", "host": "Si", "guest": "Ga", "share": 0.4, "nitrogen": 0}, "what": "one periodic stack of amorphous Si₀.₆Ga₀.₄O₁.₈ and monolayer MoS₂, with two interfaces", "formula": "Ga18Mo12H8O85S24Si27", "method": "A stack is periodic, with one perfect trigonal prismatic sheet of 12 formula units between the two faces of a film of the insulator. The film was melted and quenched alone by the learned potential PET-MAD, with every mass set to 25 u, and four hydrogens on each face, which extra anions balance (two H₂O in an oxide). Restraints kept it within 21 Å, the anions apart, and each hydrogen on an anion near its face. That potential, with D3's dispersion, laid the sheet on the film and set the stack's height. Then r²SCAN+rVV10 relaxed its atoms for up to about eight steps at Γ, and r²SCAN at one other k-point lined up the sheet and the film's middle by the potentials at their atoms. The insulator's edges are medians over 6 cells of the glass alone, which PET-MAD quenched and r²SCAN relaxed. They are from PBE0 with 1/ε∞ of exact exchange, in one snapshot of PET-MAD's zero-point and 300 K vibrations. The sheet is cut from the 2H crystal, as r²SCAN+rVV10 relaxes that. Its edges are the free sheet's in HSE06, each moved as spin–orbit coupling moves r²SCAN's. The code is our DFT code, but for the crystal, the spin–orbit shifts and the glass's ε∞, which are VASP's.", "check_against_measurements": {"summary": "This method failed its check, against 20 barriers for holes by photoemission on MoS₂ and WS₂ of one or more layers. A change of insulator was 1.31 eV off (root mean square), where 0.5 was allowed and predicting no change gives 1.28. The values were 1.0 eV off, and the worst, one each of TiO₂ and ZnO, 2.5 eV. Three changes of channel on silica were 0.95 eV off, against 0.57. Six conduction edges by internal photoemission were from 0.4 eV too low to 1.4 eV too high. These figures are from before hydrogen was tethered to the anions in the melt. The channel's gap, which the barrier for electrons subtracts, is unchecked, as are the density, the permittivity and the bonds.", "properties": {}}, "caveats": ["The barriers rest on the dipoles of the film's faces, which the potential and the assumed amount of hydrogen set, and the standard errors leave that out. The potential feels no long-range field, and nothing keeps a film unpolarised. So a stack's barriers are for the film's middle, between faces whose own can differ by 2 eV. An insulator that is grown on a sheet may meet it quite differently, and its screening of the sheet's gap isn't included.", "A stack has a gap if r²SCAN gives it over 0.3 eV at its one k-point. The others are averaged in, and the mean is unsound if they are the majority.", "By our own rule, a cell is partly crystallised if its cations' strongest Bragg peak is over half a perfect crystal's. Glassy ones have 0.15 to 0.4 of it, and some lie between.", "The hybrid's gaps of these glasses can miss those of real films by about 2 eV either way. Silica's is 9.9 eV against a measured 8.9 (Afanas'ev and Stesmans, 2000).", "The quick quench leaves defects in some films, such as molecules of water, or silicon with under four anions."], "against_photoemission": "This very pair wasn't compared. In the check's SiO₂ on monolayer MoS₂, the insulator's conduction edge over the channel's valence edge is 1.41 eV above one group's measured value. In the check's SiO₂ on multilayer MoS₂, the insulator's conduction edge over the channel's valence edge is 0.97 eV above one group's measured value. This design may miss by another amount.", "this_stack": {"electron_barrier_ev": 1.686, "hole_barrier_ev": 3.542, "r2scan_gap_at_one_k_point_ev": 2.125}, "mean_of_all_stacks": {"electron_barrier_ev": 1.469, "hole_barrier_ev": 3.758, "percent_with_a_gap": 100.0}, "partly_crystallised": false, "strongest_bragg_peak_of_the_cations": 0.166, "closest_pair_across_without_hydrogen": {"atoms": "S–O", "angstrom": 2.97}, "hydrogens_on_no_anion": 0, "oxygens_with_two_or_more_hydrogens": 0, "silicons_with_under_four_anions": 0, "quench_ps": 14.1, "structure_from_learned_potential": {"lattice_angstrom": [[11.0, 0.0, 0.0], [-5.5, 9.526, 0.0], [0.0, 0.0, 27.841]], "sites_fractional": [["Mo", 0.1705, 0.6644, 0.0658], ["S", 0.8371, 0.3307, 0.0089], ["S", 0.8383, 0.3312, 0.1203], ["Mo", 0.338, 0.9971, 0.0652], ["S", 0.0047, 0.6644, 0.0092], ["S", 0.0021, 0.6645, 0.121], ["Mo", 0.1701, 0.1642, 0.0641], ["S", 0.837, 0.8313, 0.0087], ["S", 0.836, 0.831, 0.1204], ["Mo", 0.3373, 0.4979, 0.0646], ["S", 0.0032, 0.164, 0.0086], ["S", 0.0038, 0.1642, 0.1202], ["Mo", 0.5046, 0.8307, 0.0657], ["S", 0.1707, 0.4996, 0.0094], ["S", 0.1706, 0.4968, 0.1209], ["Mo", 0.5036, 0.331, 0.0644], ["S", 0.1709, 0.9964, 0.009], ["S", 0.1697, 0.9969, 0.1198], ["Mo", 0.6705, 0.6651, 0.0643], ["S", 0.3374, 0.3314, 0.0086], ["S", 0.3368, 0.3309, 0.12], ["Mo", 0.837, 0.9972, 0.0647], ["S", 0.5037, 0.6652, 0.0089], ["S", 0.5043, 0.6633, 0.1208], ["Mo", 0.6706, 0.1639, 0.065], ["S", 0.3381, 0.8299, 0.0106], ["S", 0.3379, 0.8316, 0.1216], ["Mo", 0.8372, 0.4978, 0.0647], ["S", 0.5038, 0.1634, 0.0091], ["S", 0.504, 0.1654, 0.1206], ["Mo", 0.002, 0.8299, 0.0646], ["S", 0.6708, 0.4979, 0.0087], ["S", 0.6701, 0.499, 0.1197], ["Mo", 0.0043, 0.3308, 0.0645], ["S", 0.6701, 0.9971, 0.0093], ["S", 0.672, 0.9985, 0.1211], ["O", 0.3966, 0.3128, 0.641], ["Ga", 0.2178, 0.173, 0.3401], ["Ga", 0.4516, 0.2371, 0.5903], ["Si", 0.1836, 0.989, 0.4321], ["O", 0.3933, 0.1634, 0.3134], ["Si", 0.4117, 0.8973, 0.4542], ["O", 0.1634, 0.5741, 0.6743], ["O", 0.1146, 0.6224, 0.5575], ["O", 0.7517, 0.1223, 0.3003], ["O", 0.0572, 0.719, 0.4786], ["Si", 0.9187, 0.7555, 0.3759], ["O", 0.2941, 0.6438, 0.8706], ["O", 0.4611, 0.8502, 0.4072], ["O", 0.2635, 0.4007, 0.4359], ["O", 0.5769, 0.5491, 0.7619], ["O", 0.6354, 0.4047, 0.2994], ["O", 0.0939, 0.0531, 0.6683], ["O", 0.083, 0.3928, 0.6038], ["Si", 0.7651, 0.2655, 0.7064], ["O", 0.7417, 0.6269, 0.2407], ["O", 0.0984, 0.4297, 0.5049], ["O", 0.9322, 0.6539, 0.6946], ["Si", 0.4993, 0.752, 0.3742], ["O", 0.7986, 0.1389, 0.3933], ["Si", 0.541, 0.2893, 0.3395], ["O", 0.1558, 0.2351, 0.5126], ["Ga", 0.8761, 0.5871, 0.4672], ["O", 0.0973, 0.025, 0.3062], ["O", 0.5013, 0.951, 0.2685], ["Ga", 0.2251, 0.465, 0.3727], ["O", 0.0377, 0.8165, 0.787], ["Si", 0.0761, 0.4059, 0.6622], ["Ga", 0.4818, 0.2121, 0.7542], ["O", 0.2476, 0.8874, 0.5453], ["O", 0.8788, 0.3713, 0.3397], ["O", 0.8517, 0.4489, 0.4278], ["Ga", 0.3643, 0.7283, 0.6708], ["O", 0.5754, 0.6872, 0.4074], ["O", 0.517, 0.3246, 0.8082], ["O", 0.2862, 0.4383, 0.8144], ["O", 0.305, 0.8642, 0.9097], ["Si", 0.051, 0.9413, 0.6257], ["O", 0.3146, 0.7571, 0.4861], ["O", 0.5469, 0.9239, 0.6742], ["O", 0.631, 0.667, 0.4971], ["O", 0.1523, 0.3332, 0.6876], ["Ga", 0.6197, 0.6833, 0.7158], ["O", 0.9554, 0.6364, 0.3608], ["O", 0.9205, 0.3653, 0.6838], ["Ga", 0.6674, 0.9611, 0.7302], ["O", 0.7665, 0.1474, 0.7393], ["O", 0.1042, 0.5186, 0.392], ["Ga", 0.4051, 0.4013, 0.7847], ["O", 0.0346, 0.5756, 0.7753], ["Ga", 0.501, 0.5094, 0.6339], ["O", 0.6133, 0.2022, 0.3579], ["O", 0.4458, 0.0408, 0.7493], ["Ga", 0.6697, 0.1348, 0.5342], ["O", 0.1985, 0.1427, 0.2236], ["O", 0.6403, 0.0312, 0.5873], ["O", 0.5143, 0.8469, 0.7677], ["O", 0.7201, 0.3857, 0.2136], ["O", 0.6568, 0.197, 0.6614], ["Si", 0.2874, 0.8935, 0.6011], ["O", 0.2826, 0.7865, 0.7212], ["Si", 0.7682, 0.4387, 0.5636], ["O", 0.0638, 0.0158, 0.5741], ["O", 0.7145, 0.8952, 0.2527], ["Si", 0.1189, 0.9894, 0.2518], ["Si", 0.6987, 0.7466, 0.4469], ["Si", 0.2186, 0.393, 0.4932], ["O", 0.3432, 0.789, 0.6131], ["O", 0.5, 0.3701, 0.3773], ["O", 0.468, 0.5423, 0.8821], ["Si", 0.7647, 0.208, 0.3496], ["Ga", 0.8186, 0.821, 0.2735], ["Si", 0.1666, 0.1006, 0.5298], ["O", 0.4247, 0.052, 0.6179], ["O", 0.4575, 0.6224, 0.6736], ["O", 0.8952, 0.8028, 0.6278], ["Ga", 0.6877, 0.4716, 0.784], ["O", 0.2045, 0.324, 0.3356], ["Si", 0.6439, 0.9569, 0.2887], ["Si", 0.8365, 0.6476, 0.6506], ["O", 0.5569, 0.0153, 0.4803], ["Si", 0.9515, 0.4932, 0.3808], ["O", 0.0754, 0.6885, 0.8618], ["O", 0.7789, 0.9113, 0.4522], ["Si", 0.0454, 0.4536, 0.5563], ["O", 0.5447, 0.4869, 0.5727], ["O", 0.6238, 0.2797, 0.5636], ["O", 0.1905, 0.3945, 0.9051], ["O", 0.3061, 0.8462, 0.8154], ["O", 0.3695, 0.6252, 0.349], ["O", 0.0624, 0.8901, 0.395], ["Si", 0.178, 0.7396, 0.515], ["Si", 0.3883, 0.8812, 0.7655], ["Si", 0.9907, 0.6626, 0.8114], ["O", 0.834, 0.784, 0.3356], ["O", 0.8245, 0.5778, 0.8229], ["Si", 0.309, 0.5056, 0.8678], ["Si", 0.6412, 0.4516, 0.2446], ["Ga", 0.3891, 0.3299, 0.4285], ["O", 0.8062, 0.5223, 0.6138], ["O", 0.2524, 0.1467, 0.4058], ["O", 0.8783, 0.3841, 0.5573], ["Si", 0.5708, 0.0448, 0.6352], ["O", 0.1564, 0.8767, 0.6317], ["O", 0.6733, 0.5944, 0.6683], ["Ga", 0.086, 0.65, 0.7164], ["Ga", 0.3848, 0.0112, 0.2807], ["O", 0.6853, 0.341, 0.7365], ["Ga", 0.2323, 0.2262, 0.6823], ["O", 0.3146, 0.963, 0.4373], ["O", 0.3435, 0.2584, 0.7372], ["O", 0.752, 0.8589, 0.7236], ["O", 0.4948, 0.3894, 0.4815], ["O", 0.2242, 0.9245, 0.2498], ["O", 0.3267, 0.1591, 0.5445], ["O", 0.1228, 0.0007, 0.4829], ["O", 0.3608, 0.505, 0.5211], ["O", 0.9662, 0.8748, 0.2322], ["Si", 0.5138, 0.5141, 0.517], ["O", 0.6098, 0.863, 0.3366], ["Ga", 0.756, 0.0627, 0.4515], ["O", 0.7724, 0.5344, 0.5204], ["O", 0.8233, 0.1777, 0.5014], ["Si", 0.2445, 0.7577, 0.8644], ["O", 0.4917, 0.4151, 0.2223], ["O", 0.816, 0.6978, 0.4271], ["H", 0.4047, 0.3304, 0.23], ["H", 0.8206, 0.6579, 0.2189], ["H", 0.1985, 0.1379, 0.1891], ["H", 0.772, 0.3529, 0.2321], ["H", 0.2571, 0.9147, 0.9169], ["H", 0.1842, 0.3045, 0.9076], ["H", 0.5075, 0.5893, 0.9119], ["H", 0.9681, 0.8271, 0.7696]]}, "structure_after_r2scan": {"lattice_angstrom": [[11.0, 0.0, 0.0], [-5.5, 9.526, 0.0], [0.0, 0.0, 27.841]], "sites_fractional": [["Mo", 0.1679, 0.6468, 0.0672], ["S", 0.8347, 0.3129, 0.0098], ["S", 0.8356, 0.3136, 0.1218], ["Mo", 0.3352, 0.9797, 0.0665], ["S", 0.0026, 0.6466, 0.0101], ["S", 0.9993, 0.6463, 0.1226], ["Mo", 0.1677, 0.1463, 0.0654], ["S", 0.835, 0.8138, 0.0095], ["S", 0.8332, 0.8123, 0.1217], ["Mo", 0.3343, 0.4802, 0.0659], ["S", 0.0011, 0.1468, 0.0096], ["S", 0.0014, 0.1464, 0.1219], ["Mo", 0.5016, 0.8134, 0.0668], ["S", 0.1679, 0.482, 0.0104], ["S", 0.168, 0.4791, 0.1226], ["Mo", 0.5011, 0.313, 0.0656], ["S", 0.1686, 0.9788, 0.0099], ["S", 0.167, 0.979, 0.1217], ["Mo", 0.6676, 0.6468, 0.0652], ["S", 0.3344, 0.3136, 0.0095], ["S", 0.3344, 0.3132, 0.1213], ["Mo", 0.8345, 0.9799, 0.0659], ["S", 0.5003, 0.6473, 0.0097], ["S", 0.5018, 0.6458, 0.1222], ["Mo", 0.6681, 0.1467, 0.0662], ["S", 0.3348, 0.8119, 0.0115], ["S", 0.3355, 0.8139, 0.1233], ["Mo", 0.8348, 0.4799, 0.0657], ["S", 0.5011, 0.1455, 0.01], ["S", 0.5017, 0.1476, 0.1224], ["Mo", 0.0005, 0.8126, 0.0659], ["S", 0.668, 0.4795, 0.0093], ["S", 0.6678, 0.4812, 0.1208], ["Mo", 0.0018, 0.3136, 0.0659], ["S", 0.6672, 0.9796, 0.0102], ["S", 0.6689, 0.9806, 0.1225], ["O", 0.3965, 0.3179, 0.641], ["Ga", 0.2222, 0.1751, 0.3393], ["Ga", 0.4539, 0.2469, 0.5895], ["Si", 0.185, 0.9926, 0.4319], ["O", 0.3989, 0.1712, 0.3122], ["Si", 0.4121, 0.8994, 0.4544], ["O", 0.1634, 0.58, 0.674], ["O", 0.1136, 0.626, 0.5577], ["O", 0.7575, 0.1247, 0.301], ["O", 0.0581, 0.7227, 0.4784], ["Si", 0.9207, 0.7585, 0.3757], ["O", 0.2933, 0.6537, 0.8661], ["O", 0.462, 0.8507, 0.408], ["O", 0.2649, 0.4038, 0.4358], ["O", 0.5772, 0.555, 0.7608], ["O", 0.6429, 0.4125, 0.3005], ["O", 0.0947, 0.0583, 0.668], ["O", 0.0859, 0.3984, 0.6037], ["Si", 0.7657, 0.2711, 0.706], ["O", 0.7488, 0.6297, 0.2406], ["O", 0.1002, 0.4344, 0.5048], ["O", 0.9294, 0.6551, 0.6946], ["Si", 0.4996, 0.7536, 0.3742], ["O", 0.8032, 0.1458, 0.3942], ["Si", 0.5458, 0.2946, 0.3394], ["O", 0.1559, 0.2388, 0.5129], ["Ga", 0.8774, 0.5909, 0.4668], ["O", 0.1044, 0.0242, 0.3064], ["O", 0.5074, 0.9583, 0.2683], ["Ga", 0.2261, 0.4672, 0.3727], ["O", 0.0385, 0.8236, 0.7842], ["Si", 0.0775, 0.4118, 0.6621], ["Ga", 0.4835, 0.2194, 0.7538], ["O", 0.2467, 0.8918, 0.5453], ["O", 0.8811, 0.375, 0.3397], ["O", 0.8517, 0.451, 0.4279], ["Ga", 0.3638, 0.7341, 0.6705], ["O", 0.5748, 0.6865, 0.4069], ["O", 0.519, 0.3322, 0.8076], ["O", 0.2857, 0.447, 0.8115], ["O", 0.3087, 0.8719, 0.9093], ["Si", 0.051, 0.9454, 0.6256], ["O", 0.3154, 0.7606, 0.487], ["O", 0.5464, 0.9291, 0.674], ["O", 0.6319, 0.6685, 0.4967], ["O", 0.1553, 0.3402, 0.6875], ["Ga", 0.6194, 0.6889, 0.7147], ["O", 0.9593, 0.64, 0.3615], ["O", 0.9216, 0.3695, 0.6835], ["Ga", 0.6664, 0.9668, 0.7304], ["O", 0.7657, 0.153, 0.7393], ["O", 0.1046, 0.5187, 0.393], ["Ga", 0.4059, 0.4076, 0.7844], ["O", 0.037, 0.5837, 0.7753], ["Ga", 0.5001, 0.514, 0.6337], ["O", 0.6157, 0.2044, 0.3573], ["O", 0.4464, 0.0484, 0.7465], ["Ga", 0.6705, 0.1379, 0.534], ["O", 0.1974, 0.1517, 0.2245], ["O", 0.6384, 0.0347, 0.5871], ["O", 0.5135, 0.8547, 0.768], ["O", 0.7225, 0.3838, 0.215], ["O", 0.658, 0.2025, 0.6608], ["Si", 0.2879, 0.8994, 0.601], ["O", 0.2829, 0.7926, 0.7209], ["Si", 0.7697, 0.4418, 0.5632], ["O", 0.0632, 0.0187, 0.5738], ["O", 0.7169, 0.8962, 0.2533], ["Si", 0.1233, 0.996, 0.2506], ["Si", 0.6986, 0.748, 0.4462], ["Si", 0.2195, 0.3963, 0.493], ["O", 0.3435, 0.7944, 0.6126], ["O", 0.5036, 0.3733, 0.3777], ["O", 0.4556, 0.5404, 0.8823], ["Si", 0.7678, 0.2113, 0.3496], ["Ga", 0.8223, 0.8221, 0.2726], ["Si", 0.167, 0.1042, 0.5298], ["O", 0.4242, 0.0576, 0.6181], ["O", 0.4571, 0.6283, 0.6728], ["O", 0.8954, 0.8066, 0.6278], ["Ga", 0.6893, 0.4789, 0.7828], ["O", 0.2094, 0.3265, 0.3362], ["Si", 0.6478, 0.9601, 0.289], ["Si", 0.8359, 0.6509, 0.6501], ["O", 0.5575, 0.0187, 0.4801], ["Si", 0.953, 0.4955, 0.3812], ["O", 0.0764, 0.7023, 0.8609], ["O", 0.7768, 0.9127, 0.4513], ["Si", 0.0467, 0.4575, 0.5561], ["O", 0.5429, 0.4866, 0.5726], ["O", 0.6245, 0.2839, 0.5631], ["O", 0.1743, 0.4031, 0.9001], ["O", 0.3066, 0.8614, 0.8147], ["O", 0.3691, 0.6276, 0.3487], ["O", 0.0632, 0.8934, 0.3952], ["Si", 0.1781, 0.7436, 0.5153], ["Si", 0.3884, 0.8902, 0.7649], ["Si", 0.9918, 0.6719, 0.8103], ["O", 0.8363, 0.7863, 0.3351], ["O", 0.8254, 0.5876, 0.8214], ["Si", 0.3012, 0.5115, 0.8651], ["Si", 0.6472, 0.4545, 0.2452], ["Ga", 0.39, 0.3328, 0.4281], ["O", 0.8066, 0.5258, 0.6133], ["O", 0.2552, 0.1495, 0.4055], ["O", 0.8791, 0.3863, 0.5575], ["Si", 0.5698, 0.05, 0.6351], ["O", 0.1562, 0.8806, 0.6318], ["O", 0.6727, 0.599, 0.6674], ["Ga", 0.0865, 0.6569, 0.7162], ["Ga", 0.3917, 0.0206, 0.2781], ["O", 0.6867, 0.3477, 0.7357], ["Ga", 0.2332, 0.2312, 0.6823], ["O", 0.315, 0.9647, 0.4372], ["O", 0.3445, 0.2643, 0.7369], ["O", 0.751, 0.8643, 0.7232], ["O", 0.4938, 0.39, 0.4817], ["O", 0.2336, 0.9375, 0.2461], ["O", 0.3266, 0.1619, 0.5449], ["O", 0.1243, 0.0048, 0.4828], ["O", 0.3617, 0.5083, 0.5211], ["O", 0.9705, 0.8803, 0.2316], ["Si", 0.5141, 0.516, 0.5166], ["O", 0.6105, 0.8666, 0.3371], ["Ga", 0.7544, 0.0644, 0.4515], ["O", 0.7739, 0.5376, 0.5201], ["O", 0.8245, 0.1776, 0.502], ["Si", 0.2454, 0.7694, 0.8633], ["O", 0.4984, 0.4187, 0.2231], ["O", 0.817, 0.7009, 0.4268], ["H", 0.4096, 0.3348, 0.2294], ["H", 0.8246, 0.66, 0.2174], ["H", 0.1779, 0.1573, 0.1912], ["H", 0.7833, 0.3602, 0.2326], ["H", 0.2588, 0.9171, 0.9207], ["H", 0.1596, 0.3099, 0.9034], ["H", 0.491, 0.5812, 0.9133], ["H", 0.9671, 0.8376, 0.7695]]}, "definitions": "The barrier for holes is the channel's valence edge less the insulator's, and that for electrons is the insulator's conduction edge less the channel's. By our own rule, the glass's valence edge passes over one filled level for every 20 anions, which in oxides usually puts it 0.2 to 0.7 eV under the highest, and with nitrogen can put it further. Its conduction edge passes over up to as many empty levels that are spread over fewer than ten atoms.", "run_times": ["r²SCAN and HSE06 on the channel in our DFT code, 2 runs (3 to 12 atoms): 8 to 30 s each on 16 vCPUs (AMD EPYC, Intel Xeon).", "melt, quench and vibrations of the glass with PET-MAD, 6 runs (112 atoms): 2,393 to 4,398 s each on 4 vCPUs (AMD EPYC).", "r²SCAN relaxation of the glass in our DFT code, 6 runs (112 atoms): 117 to 2,294 s each on 16 vCPUs (AMD EPYC, Intel Xeon).", "levels of the glass in our DFT code, once with HSE06 and twice with dielectric-dependent PBE0, 6 runs (112 atoms): 257 to 358 s each on 16 vCPUs (AMD EPYC).", "melt and quench of the film with PET-MAD, 16 runs (138 atoms): 972 to 2,376 s each on 4 vCPUs (AMD EPYC, Intel Xeon).", "relaxation of the sheet on the film with PET-MAD and D3, 16 runs (174 atoms): 334 to 1,632 s each on 4 vCPUs (AMD EPYC, Intel Xeon).", "r²SCAN+rVV10 relaxation of the stack in our DFT code, 16 runs (174 atoms): 50 to 188 s each on 16 vCPUs (AMD EPYC, Intel Xeon)."]}